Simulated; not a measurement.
{"formula": "ThB2C", "space_group": "R-3m", "property": "Seebeck coefficient against doping and temperature", "of": {"carriers": "electrons"}, "method": {"name": "Boltzmann equation at a constant relaxation time, on HSE06's bands with spin–orbit coupling, as our own script fitted them to its levels and r²SCAN's", "program": "The DFT code and BoltzTraP2 26.3.1", "known_error": "In our tests on five undoped semimetals at 300 K, it had the wrong sign in two, and missed the measured coefficients by 8 to 79 μV/K, while it gave another, Fe₂VAl, a false gap of about 1 eV. In later tests with the DFT code on ScAs and WSi₂, whose bands overlap by over 1 eV, it had the right signs, and missed their small coefficients by up to 7 μV/K. Our only test on a doped crystal whose bands overlap by over 0.1 eV in r²SCAN was Cu₃SbSe₄, which is really a semiconductor, and there it missed measured coefficients by up to 370 μV/K."}, "notes": ["Each mass is that of one parabolic band with as many electrons and the same conductivity or Seebeck coefficient. Those are of the electrons alone, and count the undoped crystal's own among them.", "The values without an axis are for grains of all orientations side by side.", "While one sign of carrier conducts, the coefficient depends on how the relaxation time changes with energy, and not on its length. The second set of values has scattering in proportion to the density of states, which in doped crystals missed measurements by more, nearly always falling short, and sometimes had the wrong sign. Among undoped semimetals it had the measured sign in CoSi, NbP, NbAs, TaAs and ScAs, but on r²SCAN's bands not in Fe₂VAl.", "Doping only moves the Fermi level in the static crystal's bands, which is crude at 10²¹ per cm³. Phonon drag and polarons are left out, and whether the crystal can be so doped or so heated isn't calculated."], "caution": "Some of these results are doubtful; see the notes after them.", "structure": {"cell": {"a": 6.7, "c": 11.484}, "sites": [["Th", "3a", 0, 0, 0], ["Th", "6c", 0, 0, 0.3157], ["B", "18g", 0.2767, 0, 0.5], ["C", "9d", 0.5, 0, 0.5]], "relaxed_in": "r²SCAN", "starting_structure": "a calculated one from the Materials Project"}, "values": {"seebeck_coefficient_microvolt_per_K": null}, "ground_state": {"method": "r²SCAN", "program": "dft", "energy_above_hull_meV_per_atom": 0, "magnetic_order": "none"}, "notes_on_the_results": {"notes": ["The interpolation misses further points by about 23 meV, which is more than our check allows. So the figures are only a guide, and aren't counted as this crystal's values.", "The bands are r²SCAN's, corrected by a fit to HSE06's own levels at 78 k-points. Near the edges the fit misses a point that is left out of it by about 30 meV, on average.", "The bands have an overlap of 0.73 eV, against an overlap of 0.66 eV in r²SCAN with spin–orbit coupling. A narrow gap or an overlap can change much with the method, and these results with it. HSE06 places f bands only roughly, so these results would be unreliable if the narrow f bands of Th lay near a band edge, which this calculation doesn't tell.", "Within 0.3 eV of their bottom, the conduction bands have minima at a point near k = (0.03, 0.36, 0.46) (6 valleys), at a point near k = (0.03, 0.29, 0.61) (12 valleys), at a point near k = (0.15, 0.25, 0.53) (12 valleys, 0.01 eV higher), at a point near k = (0.26, 0.1, 0.58) (12 valleys, 0.09 eV higher) and further off at other points. Here k is in the reciprocal axes of the conventional cell. Near the valence band's top the fit misses one of HSE06's own levels by 32 meV. Valleys with a barrier of under 15 meV between them count as one.", "BoltzTraP2 interpolated the bands from 813 k-points that symmetry leaves distinct, and misses further points in and around the overlap by about 23 meV.", "If the real crystal has a gap, even HSE06 may leave it too narrow or closed, since the structure was relaxed without one, which can move the bonds that set it.", "The undoped crystal's own electrons and holes change the coefficient by 10 μV/K or more up to 10²¹ per cm³ at 300 K, up to 10²¹ at 600 K and up to 10²¹ at 900 K, and the second set's often at heavier doping and lower temperature too. Those values hang on the overlap, and on giving electrons and holes the same relaxation time.", "The undoped values hang on the overlap, and the coefficient above all on the assumption that electrons and holes have the same relaxation time.", "The highest power factor is sought among the dopings of 10¹⁷ to 10²¹ per cm³ that give the coefficient the carriers' own sign, and leave the Fermi level within 0.5 eV of the overlap. At 300 and 600 K it is still rising at one of those limits. At 300, 600 and 900 K its coefficient is under 100 μV/K in size, so the carriers' own conduction of heat would leave a poor thermoelectric."]}, "run_times": {"this_property": ["r²SCAN+SOC single point with band energies, 11 runs (12 atoms, 400 k-points): from 8 s (bands at 8 k-points) to 45 s (bands at 136 k-points) on 16 vCPUs, summing to 5.4 min.", "Gaussian-process model of a hybrid's correction to the bands, 5 runs: 2 to 3 s each on 4 vCPUs (AMD EPYC), summing to 11 s.", "HSE06+SOC single point with band energies, 4 runs (12 atoms, 50 k-points, light settings): from 2.0 min (bands at 20 k-points) to 3.0 min (bands at 16 k-points) on 16 vCPUs (Intel Xeon), summing to 9.8 min.", "BoltzTraP2, band interpolation and Boltzmann transport (12 atoms, 10 bands, 813 irreducible k-points): 35 s on 4 vCPUs (AMD EPYC).", "BoltzTraP2, band interpolation and search for valleys (12 atoms, 10 bands, 813 irreducible k-points): 28 s on 4 vCPUs (AMD EPYC).", "Together these used 4.1 vCPU-hours."]}}